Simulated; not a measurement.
{"step": "MoO2(acac)* → MoO2* + acac*", "abbreviations": {"acac": "acetylacetonate, C5H7O2"}, "face": "Mo(111)", "about": "Part of a network of reactions for the thermal atomic layer deposition of Mo on itself. The slab was cut from the crystal at rev-vdW-DF2's lattice (a = 3.149 Å), and is 9.7 Å thick, with its lowest 50% of atoms held. In rev-vdW-DF2 its surface energy is 8% above that of the lowest face that was tried, (110). In rev-vdW-DF2's tests of this slab with Cl, CO and an adatom, a finer k-mesh than the energies' moved an energy of adsorption by up to 0.03 eV (1.5%), a wider cell (where the site was the same) by 0.010 eV (0.6%), and more held layers by 0.06 eV (3.7%), where the percentages are of those energies' mean size.", "method": "Plane-wave PAW DFT in our DFT code. rev-vdW-DF2 made the structures and vibrations, from starts that learned potentials proposed, and r²SCAN+rVV10, optB88-vdW and RPBE are single points on those structures. optB88-vdW is close kin to rev-vdW-DF2, so their agreement shows little, and RPBE has no dispersion, so it binds large fragments too weakly. A star marks what is adsorbed. Each fragment is alone in its cell on a clean face, where a film that grows is crowded and rough. Energies are electronic, with no zero-point energy unless they say so. The slab is Mo108, with its lowest 54 atoms held, in a cell of 1.55 nm² by 27.5 Å, with a dipole correction. Its k-mesh is 2×2 shifted for structures and 2×2 shifted for energies, which are extrapolated from a Gaussian smearing of 0.2 eV. Each energy had a search for lower electronic states. rev-vdW-DF2's also tested for a magnet, and the other methods have spin only where it found one. Wavenumbers are with the slab held still, so by the reduced mass the stretch of a bond to one of its atoms is too low, by up to about half where that atom is much the lighter. Reactants and products are each at their lowest found, and apart, from runs that aren't among those timed here. Atoms count as bonded within 1.22 times the sum of their covalent radii plus 0.1 Å, and hollows of different stacking aren't told apart.", "search": "The learned potential PET-MAD began 32 scans, and refined the lowest, which it also tried at 24 other places. Another learned potential climbed from 32 copies of the lowest tops. DFT tried 2 of the lowest paths, and a lower one may exist. Moves between sites and conformers are taken to be faster than the step. One calculator jumped between all these structures, which is the likely cause of any warning on its trajectory's energy.", "known_errors": ["Against 15 barriers of small molecules on Ru, Rh, Ir and NiAl, derived from measurements (three are those of functionals that match molecular beams, one of them RPBE), the mean absolute error was 0.41 eV (46% of the mean size) in rev-vdW-DF2, 0.50 (55%) in r²SCAN+rVV10, 0.35 (39%) in optB88-vdW and 0.16 (18%) in RPBE. On average rev-vdW-DF2 put the 7 from the gas 0.56 eV (77%) too low, the 5 splittings on the surface 0.29 eV (31%) too low and the 3 recombinations 0.28 eV (22%) too high. In rev-vdW-DF2, 29 differences between them of over 0.2 eV (0.87 on average) were 58% off, and 86% had the right sign. So rev-vdW-DF2 missed our pass mark (0.2 eV and 25%, with differences under 50% off and 85% right in sign). RPBE met it. Trends between faces are barely tested. No measured case had a halogen, a precursor or a large ligand, or was on Mo or a silicide.", "In all 26 whole reactions that were checked against tabulated enthalpies (of metal halides, carbonyls and RuO₄), all four methods put the way from the gaseous precursor to the film too far uphill, by a mean 1.6 to 1.9 eV a molecule (47% to 57% of the mean size). Their spread doesn't show this error, and how it's shared among the steps is unknown.", "A random 162 steps were searched again on PET-MAD alone, about three times as hard and from another seed. In rev-vdW-DF2 its top was over 0.1 eV lower (about 14% of a typical barrier) in 24, and that much higher in 11. Only 10 of the lower ones were converged saddles that lead to the products, and those were at most 0.5 eV lower.", "As a test of the program alone, VASP made r²SCAN+rVV10 single points on the same structures for 1099 steps of smaller fragments without spin. Its barriers differed from our DFT code's by a mean 0.004 eV (0.6% of their mean size), and by at most 0.03."], "outcome": "On the lowest proposed path DFT found no saddle, and its products relaxed straight back to the reactants. The path may rise further, so the barrier is a lower bound for it. The top is no stationary point: DFT relaxed it with its reacting coordinates held where PET-MAD's path was highest, and with springs on any other bond within the adsorbate that was about to part.", "top_above_the_reactants_eV": {"rev-vdW-DF2": 0.55, "r²SCAN+rVV10": 0.65, "optB88-vdW": 0.5, "RPBE": 0.45, "range": "0.20 eV, 37% of their mean size (0.15 eV without RPBE)"}, "reaction_energy_eV": {"rev-vdW-DF2": -0.58, "r²SCAN+rVV10": -0.59, "optB88-vdW": -0.58, "RPBE": -0.68, "range": "0.10 eV, 16% of their mean size (0.01 eV without RPBE)", "signs": "agree"}, "rates": {"about": "By transition-state theory, at kT/h over the highest in free energy of the top and the two sides, with no tunnelling, diffusion or count of equivalent paths. Where two fragments meet, a constant is per site, and is to be multiplied by both coverages. The adsorbate's atoms vibrate harmonically on a rigid slab, with imaginary modes and those under 50 cm⁻¹ raised to that, which understates the entropy of what is loosely bound.", "°C": [200, 300, 400], "forward": {"rev-vdW-DF2_zero_point_change_to_the_top_eV": -0.05, "rev-vdW-DF2_prefactor_over_the_top_at_300_°C_per_s": "8.7e+12", "log10_rate_constant_per_s": {"rev-vdW-DF2": [7.5, 8.5, 9.2], "r²SCAN+rVV10": [6.5, 7.6, 8.5], "optB88-vdW": [8.1, 9.0, 9.6], "RPBE": [8.6, 9.4, 10.0], "range": [2.1, 1.8, 1.5], "range_without_RPBE": [1.6, 1.4, 1.1]}}, "backward": {"rev-vdW-DF2_zero_point_change_to_the_top_eV": -0.02, "rev-vdW-DF2_prefactor_over_the_top_at_300_°C_per_s": "6.1e+12", "log10_rate_constant_per_s": {"rev-vdW-DF2": [0.8, 2.9, 4.4], "r²SCAN+rVV10": [-0.3, 2.0, 3.6], "optB88-vdW": [1.5, 3.5, 4.9], "RPBE": [0.9, 3.0, 4.5], "range": [1.8, 1.5, 1.3], "range_without_RPBE": [1.8, 1.5, 1.3]}}}, "in_rev-vdW-DF2": {"apart": {"MoO2(acac)*": "Mo to 7 Mo; C to 2 Mo; O to 1 Mo (×2); C to 1 Mo; O to 2 Mo (×2)", "MoO2*": "Mo to 7 Mo; O to 2 Mo (×2)", "acac*": "C to 2 Mo (×2); O to 2 Mo (×2); C to 1 Mo"}, "along_the_path": {"before": {"eV_against_the_top_on_the_structures_mesh": 0.0, "parting_Mo1–O7_Å": 2.8, "bonded": "Mo to 7 Mo; C to 1 Mo (×2); O to 2 Mo (×3); O to 1 Mo"}, "top": {"eV_against_the_top_on_the_structures_mesh": 0.0, "parting_Mo1–O7_Å": 2.69, "bonded": "Mo to 7 Mo; C to 1 Mo (×2); O to 2 Mo (×3); O to 1 Mo"}}, "at_the_top": {"bonds_to_the_slab_Å": {"Mo1–Mo(s)": [2.49, 2.64, 2.83, 2.94, 2.95, 2.98, 3.18], "C6–Mo(s)": [2.34], "O7–Mo(s)": [2.16, 2.21], "C8–Mo(s)": [2.38], "O15–Mo(s)": [1.99], "O16–Mo(s)": [2.1, 2.17], "O17–Mo(s)": [2.07, 2.17]}, "own_bonds_Å": {"C2–C6": 1.51, "C6–O7": 1.4, "C6–C8": 1.45, "C8–C10": 1.4, "C10–C11": 1.5, "C10–O15": 1.31, "Mo1–O16": 1.94, "Mo1–O17": 1.95}, "bader_charge_e": -2.6, "bader_charges_e": {"Mo1": 0.91, "C2": 0.02, "C6": 0.33, "O7": -1.12, "C8": -0.17, "C10": 0.66, "C11": 0.02, "O15": -1.16, "O16": -1.07, "O17": -1.07}, "work_function_eV": {"clean": 4.27, "with_it": 3.98}, "d_band_centre_of_the_bonded_atoms_when_clean_eV": -0.16, "largest_move_of_a_slab_atom_Å": 0.24, "wavenumbers_cm-1": "74 89 103 123 127 137 154 182 208 226 230 234 264 280 293 313 346 370 387 407 458 492 525 541 553 614 762 792 890 958 976 983 1002 1071 1184 1228 1314 1329 1333 1374 1396 1411 1418 1472 2754 2853 2910 2959 3004 3027 3048", "structure_Å": "Mo1 0.00 0.00 0.93; C2 -2.04 4.25 2.55; H3 -2.15 3.64 3.47; H4 -2.93 4.06 1.92; H5 -2.04 5.31 2.84; C6 -0.78 3.86 1.81; O7 -0.80 2.54 1.35; C8 0.46 4.41 2.31; H9 0.36 5.33 2.89; C10 1.76 3.86 2.30; C11 2.90 4.59 2.94; H12 2.67 5.62 3.20; H13 3.24 4.04 3.84; H14 3.78 4.57 2.25; O15 2.06 2.67 1.86; O16 1.39 -1.31 1.29; O17 -1.92 -0.03 1.29; Mo(s) 0.01 0.17 -1.55; Mo(s) -2.29 -1.10 -0.57; Mo(s) -0.02 2.76 -0.66; Mo(s) 2.29 -1.12 -0.60; Mo(s) 2.23 1.58 0.20; Mo(s) -2.31 1.58 0.06; Mo(s) 0.04 -2.51 0.09; Mo(s) 0.02 5.31 0.15"}}, "notes": ["Whatever has over nine atoms other than H is in a wider cell than the rest. Each energy is taken against its own cell's clean slab."], "run_times": ["a search for a fragment's poses with the learned potential PET-MAD (125 atoms): 828 s on 16 vCPUs (AMD EPYC).", "a search for a step's saddles with the learned potential PET-MAD (125 atoms): 3,649 s on 16 vCPUs (Intel Xeon).", "rev-vdW-DF2 search for a saddle and its ends in our DFT code, with the learned potential PET-MAD choosing the steps, 2 runs (125 atoms): 3,332 to 4,509 s each on 16 vCPUs (Intel Xeon).", "rev-vdW-DF2 relaxation of a slab in our DFT code (108 atoms): 110 s on 16 vCPUs (AMD EPYC).", "rev-vdW-DF2 single point on a slab in our DFT code, with a search for lower electronic states, 3 runs (108 to 125 atoms): 54 to 1,004 s each on 16 vCPUs (AMD EPYC).", "r²SCAN+rVV10 single point on a slab in our DFT code, with a search for lower electronic states, 2 runs (108 to 125 atoms): 330 to 451 s each on 16 vCPUs (Intel Xeon).", "optB88-vdW single point on a slab in our DFT code, with a search for lower electronic states, 2 runs (108 to 125 atoms): 64 to 96 s each on 16 vCPUs (AMD EPYC).", "RPBE single point on a slab in our DFT code, with a search for lower electronic states, 2 runs (108 to 125 atoms): 69 to 70 s each on 16 vCPUs (AMD EPYC).", "searches for saddles and their ends with a learned potential, and not DFT (125 atoms): 22 s on one shared H100.", "rev-vdW-DF2 force constants of an adsorbate by finite differences in our DFT code, 3 runs (125 atoms): 1,402 to 3,086 s each on 16 vCPUs (AMD EPYC, Intel Xeon)."]}